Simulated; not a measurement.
{"formula": "Ce3Si6N11", "space_group": "P4bm", "property": "orbital make-up of the electronic states", "method": {"name": "r²SCAN, with Löwdin's projections of the states", "program": "our DFT code", "known_error": "In our tests on 61 crystals, our DFT code and VASP agreed within 0.05 eV on a centre and 1 point on a share nine times in ten, but another choice of orbitals often changes a share by 10 to 60% of itself, and typically moves a centre by 0.1 eV, or by 0.3 for an early metal's d and 0.7 for a metal's p."}, "notes": ["Our DFT code projects the states on free atoms' orbitals, made orthogonal by Löwdin's method, and our own script averages over energy, so counts and shares are approximate.", "A shell's centre is the mean energy of the middle 80% of its filled states, over all its element's atoms, and its marks are the means around their 10% and 90% points. Its count includes its share of the bonds, so a formally empty shell has one too.", "What a shell has below the lowest energy that is counted, as in the 2s bands of N, O and F, is left out, so its count can be short.", "Energies are from the valence-band top, and states are counted down to −12 eV. A shell may have gaps between its marks, so its centre is a mean and needn't be a level. Weight in a distant band can pull a mark far out, and the centre too.", "The shares of the highest filled and the lowest empty state are means over any states that are degenerate with them. Those within 0.3 eV can differ, since a flatter band nearby can outweigh that state.", "The rest of the states lies in shells that aren't named, such as most elements' outer s, or in no orbital, as between the atoms. Most metals' empty p shells aren't projected on, so their neighbours' counts and shares take in part of that weight.", "The d shell of Ce is wide enough to take in part of the neighbours' states, so its weight in the filled states can be too high.", "These states are calculated without spin–orbit coupling, which would split Ce 4f.", "The remaining notes are on the crystal's structure and ground state.", "r²SCAN leaves the 4f electron of trivalent Ce at the Fermi level, which can make an insulator a metal. A partly filled 4f shell has several states in r²SCAN, and a calculation can end in one that is up to 0.1 eV per atom above the lowest.", "Beside the open 4f shell of trivalent Ce, Eu or Yb, the gap in r²SCAN usually opens at the 4f levels, and was 4 to 8 times too narrow in our tests on five oxides.", "r²SCAN can choose the wrong magnetic order, or give one to a crystal that really has none."], "caution": "The crystal's structure or ground state is in some doubt; see the notes after the results.", "values": {"filled_shells": {"Ce 5d": {"electrons_per_atom": 1.3, "centre_eV": -4.54, "lower_mark_eV": -7.5, "upper_mark_eV": -2.9}, "Ce 4f": {"electrons_per_atom": 1.2, "centre_eV": -0.51, "lower_mark_eV": -3.6, "upper_mark_eV": 0.0}, "Si 3p": {"electrons_per_atom": 1.1, "centre_eV": -6.79, "lower_mark_eV": -9.2, "upper_mark_eV": -4.4}, "N 2p": {"electrons_per_atom": 4.4, "centre_eV": -4.97, "lower_mark_eV": -8.7, "upper_mark_eV": -2.8}}, "shares_within_0.3_eV_of_the_valence_band_top_percent": {"Ce 4f": 97, "N 2p": 1, "Ce 5d": 1}, "shares_within_0.3_eV_of_the_conduction_band_bottom_percent": {"Ce 4f": 94, "Ce 5d": 3, "N 2p": 1, "Si 3p": 1, "the rest": 1}, "shares_of_the_highest_filled_state_percent": {"Ce 4f": 97, "N 2p": 1, "Ce 5d": 1}, "shares_of_the_lowest_empty_state_percent": {"Ce 4f": 88, "Ce 5d": 6, "Si 3p": 2, "N 2p": 1, "the rest": 2}, "other_spins_edge_below_the_valence_band_top_eV": 1.97, "other_spins_edge_above_the_conduction_band_bottom_eV": 0.6, "top_and_bottom_have_opposite_spins": false}, "structure": {"cell": {"a": 10.133, "c": 4.853}, "sites": [["Ce", "2a", 0, 0, 0], ["Ce", "4c", 0.1805, 0.6805, 0.0052], ["Si", "4c", 0.3827, 0.8827, 0.0469], ["Si", "8d", 0.0787, 0.2093, 0.5357], ["N", "2b", 0.5, 0, 0.0719], ["N", "4c", 0.3465, 0.8465, 0.7], ["N", "8d", 0.0749, 0.2312, 0.1832], ["N", "8d", 0.0797, 0.8215, 0.6457]], "relaxed_in": "r²SCAN", "starting_structure": "a calculated one from the Materials Project"}, "ground_state": {"method": "r²SCAN", "program": "our DFT code", "energy_above_hull_meV_per_atom": 0, "magnetic_order": "ferromagnetic", "kind_of_order_is_decided_in_this_method": false}, "notes_on_the_results": {"notes": ["The remaining notes are on the crystal's structure and ground state.", "A distortion to a lower symmetry shifts atoms by up to 0.01 Å, which is averaged out in the structure that is given."]}, "run_times": {"this_property": ["Our DFT code, r²SCAN single point with density of states (40 atoms, 54 k-points, 432-point k-mesh for the density of states, spin-polarised): 12 min on 16 vCPUs (AMD EPYC)."]}}